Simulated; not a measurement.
{"formula": "CaTiSiO5", "space_group": "C2/c", "property": "Seebeck coefficient against doping and temperature", "of": {"carriers": "electrons"}, "method": {"name": "Boltzmann equation at a constant relaxation time, on HSE06's bands with spin–orbit coupling, as our own script fitted them to its levels and r²SCAN's", "program": "The DFT code and BoltzTraP2 26.3.1", "known_error": "In our only tests with gaps over 1 eV in r²SCAN, on three oxides and TiCoSb, whose gaps reach 2.2 eV, it fell short of all 14 measured coefficients, typically by a third."}, "notes": ["BoltzTraP2 interpolated the bands from 334 k-points that symmetry leaves distinct, and misses further points near the edges by about 2 meV.", "Each mass is that of one parabolic band with as many electrons and the same conductivity or Seebeck coefficient.", "While one sign of carrier conducts, the coefficient depends on how the relaxation time changes with energy, and not on its length. The second set of values has scattering in proportion to the density of states, which in doped crystals missed measurements by more, nearly always falling short, and sometimes had the wrong sign.", "Doping only moves the Fermi level in the static crystal's bands, which is crude at 10²¹ per cm³. Phonon drag and polarons are left out, and whether the crystal can be so doped or so heated isn't calculated.", "The remaining notes are on the crystal's structure and ground state.", "A measured crystal that otherwise matches it is reported with a distortion to a lower symmetry, which the calculated one lacks.", "In a wide-gap oxide of Ti, V, Nb, Ta, Mo or W, the gap in r²SCAN is typically 0 to 15% below the measured edge of absorption, by our tests."], "caution": "Some of these results are doubtful; see the notes after them.", "values": {"net_doping_per_cm3": [1e+18, 1e+19, 1e+20, 1e+21], "seebeck_coefficient_microvolt_per_K": {"300 K": [-642, -445, -257, -121], "600 K": [-765, -567, -371, -191], "900 K": [-816, -618, -420, -227]}, "seebeck_coefficient_with_scattering_by_density_of_states_microvolt_per_K": {"300 K": [-552, -356, -170, -52], "600 K": [-674, -476, -283, -124], "900 K": [-746, -547, -351, -171]}, "seebeck_coefficient_by_axis_microvolt_per_K": {"best conducting": {"300 K": [-649, -452, -264, -127], "600 K": [-772, -574, -378, -195], "900 K": [-819, -621, -423, -228]}, "second": {"300 K": [-599, -401, -209, -50], "600 K": [-693, -495, -298, -123], "900 K": [-770, -572, -376, -198]}, "third": {"300 K": [-603, -405, -214, -56], "600 K": [-700, -502, -306, -131], "900 K": [-787, -589, -393, -218]}}, "conductivity_over_relaxation_time_1e18_per_ohm_m_s": {"300 K": [0.017, 0.17, 1.7, 15], "600 K": [0.015, 0.15, 1.5, 14], "900 K": [0.013, 0.13, 1.3, 13]}, "conductivity_over_relaxation_time_by_axis_1e18_per_ohm_m_s": {"best conducting": {"300 K": [0.044, 0.44, 4.4, 41], "600 K": [0.041, 0.41, 4.1, 39], "900 K": [0.037, 0.37, 3.7, 36]}, "second": {"300 K": [0.0044, 0.043, 0.4, 2.0], "600 K": [0.0023, 0.023, 0.22, 1.5], "900 K": [0.0015, 0.015, 0.15, 1.2]}, "third": {"300 K": [0.0036, 0.036, 0.33, 1.9], "600 K": [0.002, 0.02, 0.19, 1.4], "900 K": [0.0014, 0.014, 0.13, 1.1]}}, "fermi_level_above_the_conduction_band_bottom_eV": {"300 K": [-0.12, -0.06, 0.0, 0.1], "600 K": [-0.31, -0.19, -0.07, 0.07], "900 K": [-0.54, -0.36, -0.18, 0.02]}, "conductivity_mass_in_electron_masses": {"300 K": [1.6, 1.6, 1.7, 1.9], "600 K": [1.9, 1.9, 1.9, 2.0], "900 K": [2.1, 2.1, 2.1, 2.2]}, "seebeck_mass_in_electron_masses": {"300 K": [3.2, 3.2, 3.3, 4.5], "600 K": [4.1, 4.1, 4.2, 4.4], "900 K": [4.1, 4.1, 4.1, 4.0]}, "highest_power_factor_over_relaxation_time_1e10_W_per_m_K2_s": {"300 K": 22, "600 K": 51, "900 K": 65}, "doping_at_that_power_factor_per_cm3": {"300 K": 1e+21, "600 K": 1e+21, "900 K": 1e+21}, "seebeck_coefficient_at_that_power_factor_microvolt_per_K": {"300 K": -121, "600 K": -191, "900 K": -227}, "gap_of_these_bands_eV": 4.69}, "structure": {"cell": {"a": 6.574, "b": 8.697, "c": 7.038, "beta": 113.81}, "sites": [["Ca", "4e", 0, 0.3296, 0.25], ["Ti", "4a", 0, 0, 0], ["Si", "4e", 0, 0.681, 0.25], ["O", "4e", 0, 0.0702, 0.25], ["O", "8f", 0.1013, 0.2125, 0.6169], ["O", "8f", 0.1853, 0.4352, 0.9102]], "relaxed_in": "r²SCAN", "starting_structure": "a calculated one from the Materials Project"}, "ground_state": {"method": "r²SCAN", "program": "dft", "energy_above_hull_meV_per_atom": 0, "magnetic_order": "none"}, "notes_on_the_results": {"notes": ["The bands are r²SCAN's, corrected by a fit to HSE06's own levels at 40 k-points. Near the edges the fit misses a point that is left out of it by about 6 meV, on average.", "The bands have a gap of 4.69 eV, against a gap of 3.47 eV in r²SCAN with spin–orbit coupling.", "Within 0.3 eV of their bottom, the conduction bands have minima at Γ (one valley) and at the zone-boundary point k = (0, 1, 0) (one valley, 0.15 eV higher). Here k is in the reciprocal axes of the conventional cell. Valleys with a barrier of under 15 meV between them count as one.", "The values without an axis are for grains of all orientations side by side. In so low a symmetry the axes are the conductivity's principal ones, which are found anew at each doping and temperature. It can conduct under 5% as well along the second and along the third as it does at best, so the coefficient there is of little use.", "The highest power factor is sought among the dopings of 10¹⁷ to 10²¹ per cm³ that give the coefficient the carriers' own sign, and leave the Fermi level within 0.5 eV of the gap. At 300, 600 and 900 K it is still rising at one of those limits."]}, "run_times": {"this_property": ["r²SCAN+SOC single point with band energies, 6 runs (16 atoms, 48 k-points): from 11 s (bands at 10 k-points) to 28 s (bands at 88 k-points) on 16 vCPUs (AMD EPYC), summing to 2.2 min.", "Gaussian-process model of a hybrid's correction to the bands, 3 runs: 2 to 3 s each on 4 vCPUs (Intel Xeon), summing to 7 s.", "HSE06+SOC single point with band energies, 2 runs (16 atoms, 3×3×3 k-mesh, light settings): 84 s (bands at 18 k-points) and 86 s (bands at 12 k-points) on 16 vCPUs (AMD EPYC).", "BoltzTraP2, band interpolation and Boltzmann transport (16 atoms, 15 bands, 334 irreducible k-points): 5 s on 4 vCPUs (Intel Xeon).", "BoltzTraP2, band interpolation and search for valleys (16 atoms, 15 bands, 334 irreducible k-points): 2 s on 4 vCPUs (Intel Xeon).", "Together these used 81 vCPU-minutes."]}}